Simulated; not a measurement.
{"material": "K₀.₅Ag₀.₅TaO₃/Ba₀.₅Sr₀.₅GeO₃ on K₀.₅Ag₀.₅TaO₃(001)", "family": "junctions of perovskite oxides", "design": {"substrate": "K0.5Ag0.5TaO3", "face": "001", "first": "K0.5Ag0.5TaO3", "second": "Ba0.5Sr0.5GeO3"}, "method": "PAW at 520 eV. Each layer is relaxed in r²SCAN as a strained bulk crystal. Its band edges are those of a dielectric-dependent hybrid, which is PBE0 with its share of exact exchange set once to the inverse of the layer's electronic permittivity in r²SCAN. r²SCAN adds the shifts from a finer k-mesh and from spin–orbit coupling. The potentials at the atoms of an r²SCAN superlattice line up the two layers, whose middles are held while the interfaces relax, and the barriers are the mean of its two interfaces'.", "check_against_measurements": {"summary": "The barrier for holes was compared with five measured junctions (Schafranek et al., 2011; Treske et al., 2015; Baniecki et al., 2017; Kim et al., 2019; Hoffmann et al., 2026), which are too few for a verdict. Two of the five are photoemission values that their authors think 0.3 and 0.4 eV too small, and two more junctions were left out since laboratories disagree. Its mean error was 0.58 eV in a value, more than the measured values' mean size of 0.34 eV, and 0.43 eV in a change between two junctions, which beats predicting no change (0.73 eV) only through one of the five. Two barriers calculated as 1.1 eV were measured as 0.16 and 0.30 eV, and one calculated as −0.54 eV as 0.15 eV. HSE06, which hadn't been chosen beforehand, did better on the same five, with 0.37 eV in a value and 0.16 eV in a change. The barrier for electrons did worse than predicting no change, with a mean error of 1.2 eV on six junctions, whose values were derived from valence offsets and gaps, or from tunnelling fits that their authors call underestimates (Kim et al., 2017 and 2019; Cho et al., 2021). Alloys and the gaps are unchecked.", "properties": {"barrier for holes": {"bar": "missed, with too few cases, an error in a change of 0.43 eV, against a bar of 0.35 and 0.73 for predicting no change, and an error in a value of 0.58 eV, against a bar of 0.17", "least_change_taken_as_resolved": "0.75 eV"}}, "failed": {"barrier for electrons": "an error in a change of 0.83 eV, against a bar of 0.13 and 0.27 for predicting no change"}}, "no_result": "A layer has next to no gap in r²SCAN, so it has no permittivity to set the hybrid by.", "run_times": ["r²SCAN relaxation of a strained layer in the DFT code, 4 runs (20 atoms): 27 to 40 s each on 16 vCPUs (AMD EPYC).", "r²SCAN bands and permittivity of a strained layer in the DFT code (20 atoms): 146 s on 16 vCPUs (Intel Xeon).", "r²SCAN bands and permittivity of a strained layer in the DFT code, with no result: 12 s on 16 vCPUs (Intel Xeon).", "r²SCAN relaxation of the superlattice (120 atoms): 194 s on 16 vCPUs (AMD EPYC)."]}